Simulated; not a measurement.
{"formula": "Pa2SnS6", "space_group": "C2/c", "property": "band gap", "method": {"name": "HSE06, without phonons or spin–orbit coupling, but for the values that name the coupling", "program": "dft", "known_error": "In our three tests on gaps that end in an empty f level, HSE06 without spin–orbit coupling lay 0 to 1.1 eV above the measured optical gap."}, "notes": ["HSE06's band edges were sought on its k-mesh, at points where the ground state's bands lie at or near their edges, and where its own levels pointed to a narrower gap. So a place that symmetry doesn't fix is usually taken from those bands, and is only rough.", "The change that spin–orbit coupling makes to the gap is from HSE06 made self-consistent with it.", "Coordinates of k are in the reciprocal axes of the conventional cell.", "The remaining notes are on the crystal's structure and ground state.", "Few compounds of Pa have been made, so a missing competing phase is likelier than usual."], "caution": "The crystal's structure or ground state is in some doubt; see the notes after the results.", "values": {"band_gap_eV": 2.2, "gap_type": "indirect", "valence_top_at": "Γ", "conduction_bottom_at": "near k = (0.43, 0.05, 0.11)", "least_direct_gap_eV": 2.23, "least_direct_gap_at": "Γ", "band_gap_with_spin_orbit_eV": 2.05, "least_direct_gap_with_spin_orbit_eV": 2.13}, "structure": {"cell": {"a": 13.001, "b": 12.066, "c": 6.836, "beta": 108.73}, "sites": [["Pa", "8f", 0.2292, 0.0866, 0.4553], ["Sn", "4e", 0, 0.6149, 0.25], ["S", "8f", 0.1324, 0.4522, 0.1569], ["S", "8f", 0.1279, 0.0762, 0.063], ["S", "8f", 0.1364, 0.2547, 0.5718]], "relaxed_in": "r²SCAN+rVV10", "starting_structure": "a calculated one from the Alexandria database"}, "ground_state": {"method": "r²SCAN+rVV10", "program": "dft", "energy_above_hull_meV_per_atom": 89, "band_gap_eV": 1.53, "band_gap_with_spin_orbit_eV": 1.38, "magnetic_order": "none"}, "notes_on_the_results": {"notes": ["At their nearest, the two edges' k-points lie 0.27 Å⁻¹ apart.", "The remaining notes are on the crystal's structure and ground state.", "The crystal's relaxation moved far from the starting structure."]}, "run_times": {"this_property": ["HSE06 single point with band energies (18 atoms, 24 k-points, bands at 5 k-points): 2.9 min on 32 vCPUs (Intel Xeon).", "HSE06 single point with band energies (18 atoms, 12 k-points, bands at 2 k-points): 1.9 min on 16 vCPUs (Intel Xeon).", "HSE06+SOC single point with band energies (18 atoms, 12 k-points, bands at 2 k-points): 8.9 min on 32 vCPUs (Intel Xeon).", "Together these used 6.8 vCPU-hours."]}}